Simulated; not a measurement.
{"formula": "NiPd5Zn4", "space_group": "P4/mmm", "property": "magnetocrystalline anisotropy and orbital moments", "method": {"name": "r²SCAN with spin–orbit coupling, in the projected form, by second variation, summed by tetrahedra", "program": "dft", "known_error": "On 20 ferromagnetic metals in our tests, given their measured structures and orders, it had the measured easy direction for 16 and the anisotropy constant within a factor of two for 10, but another order can reverse its sign. r²SCAN has no unique form for spins that can tilt. On 60 random magnets with small cells, in the DFT code but with smearing, older PAW data and coarser k-meshes, the spin–orbit part in its multicollinear form, which we trust less, differed from the projected form's by a median of 21%, and had the other sign for 6. In the projected form, second variation came within 10% of self-consistent runs for 56 of the 58 of those that had both."}, "notes": ["The anisotropy is for 0 K, and includes the dipolar energy. We haven't tested the orbital moments against measurements.", "An element's sites are numbered as they come in the structure.", "The remaining notes are on the crystal's structure and ground state.", "r²SCAN can give a metal moments that are too large, or that the real one lacks, and can choose the wrong order."], "values": {"anisotropy_constant_MJ_per_m3": -0.27, "anisotropy_energy_meV_per_magnetic_atom": -0.23, "easy_plane_at_right_angles_to": "c", "direction_is_clear_of_the_k_point_error": true, "orbital_moments_μB": {"spins along c": {"Ni": 0.101, "Pd2": 0.005}, "spins along a": {"Ni": 0.08, "Pd2": 0.007}}}, "structure": {"cell": {"a": 2.907, "c": 16.237}, "sites": [["Ni", "1a", 0, 0, 0], ["Pd", "1d", 0.5, 0.5, 0.5], ["Pd", "2h", 0.5, 0.5, 0.0963], ["Pd", "2h", 0.5, 0.5, 0.2966], ["Zn", "2g", 0, 0, 0.1944], ["Zn", "2g", 0, 0, 0.3981]], "relaxed_in": "r²SCAN", "starting_structure": "a calculated one from the Alexandria database"}, "ground_state": {"method": "r²SCAN", "program": "dft", "energy_above_hull_meV_per_atom": 36, "magnetic_order": "antiferromagnetic"}, "notes_on_the_results": {"notes": ["In the calculated order, spins are parallel out to 15.65 Å, and opposed in all of the Ni–Ni pairs at 16.24 Å and in none at 16.44 Å. The real crystal's pattern can be another.", "Spin–orbit coupling is added to the collinear state by second variation. In r²SCAN the spin moments within atomic spheres are Ni ±0.94, Pd2 ±0.07 μB.", "The spins lie in the plane at right angles to c. Along c they cost 0.231 meV per magnetic atom more, so K = −0.269 MJ/m³, to within about 0.035 from the k-points and how they are summed.", "In meV per magnetic atom, the energy along a less that along c is made of −0.188 from spin–orbit coupling in second variation with smearing, −0.030 from removing the smearing and −0.013 from the dipolar fields between the atoms (without a sample's shape). Half the change in each element's spin–orbit energy is Ni −0.087, Pd −0.114, Zn +0.014. That splits what two elements cause together equally between them, and would add up to the first part if second order were exact.", "Orbital moments are means over a site's atoms, projected on orthogonalised (Löwdin) atomic orbitals, in second variation, and positive where parallel to the atom's spin.", "The dipolar part is summed over the spin density of the run without spin–orbit coupling. It leaves out each atom's field on itself, taking an atom to be all the points that lie nearest to it.", "In its projected form, r²SCAN sees the spin density only along the direction that is being tested, so a tilt of the spins away from that direction has no exchange field.", "By the DFT code's own check, the state without spin–orbit coupling may be unstable. No lower one was sought, and it could have another anisotropy.", "The finest k-mesh has 1,296 points. The directions' energies are summed on it by tetrahedra, which have no smearing but converge more slowly with the k-mesh. The density, the spin and orbital moments and the elements' shares have a Gaussian smearing of 0.1 eV. The PAW data and the cutoff, of 528 eV, are the defaults of the DFT code."]}, "run_times": {"this_property": ["r²SCAN single point (20 atoms, 162 k-points, spin-polarised): 30 s on 8 vCPUs (Intel Xeon).", "NumPy and SciPy, dipolar sum over the spin density: 9 s on 8 vCPUs (Intel Xeon).", "r²SCAN single point with force-theorem magnetic anisotropy, continued from the converged state, 2 runs (20 atoms, 162 k-points, spin-polarised): 82 s and 4.1 min (1,296-point k-mesh for the non-self-consistent bands) on 8 vCPUs (Intel Xeon).", "Together these used 49 vCPU-minutes."]}}